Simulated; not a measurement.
{"what": "Modifying a surface, as before an etch: O replaced by 2 F, on bare bixbyite In₂O₃(111)", "coverage": "12 exchanges in the cell, which is 6.8 per nm², or 12 for each (1×1) cell of the unreconstructed face", "series": "The coverage changes, through 1, 3, 6, 9, 12 and 18 in the cell.", "method": "Plane-wave PAW DFT in our DFT code, with a smooth cutoff centred on 570 eV, a Γ-centred 2×2 mesh, a dipole correction, and Gaussian smearing of 0.02 eV, extrapolated to zero. Slabs and gases were relaxed in r²SCAN+rVV10. RPBE, rev-vdW-DF2 and HSE06 are single points on the r²SCAN+rVV10 structures and lattice, and of those only rev-vdW-DF2 has dispersion. The cell keeps the untreated lattice, so a modified layer can be strained. Energies have no zero-point, thermal or spin–orbit terms, and none is a barrier. Each slab's energy had a search for lower electronic states, spin-polarised ones included (a lighter one in HSE06). Each gas is the lowest of a few shapes, in each functional's own lowest spin, which needn't be the measured ground state.", "starting_surface": "In₄₈O₇₂, over 177.7 Å². The slab was cut from the bulk crystal, with 3 trilayers, of which the lowest is held. Its back is bare and relaxed.", "search": "Basin hopping with short anneals, on the learned potentials PET-MAD-XS and PET-MAD-S (1.6), which have no spin, tried 18,485 structures, with the added atoms on the surface, in its bonds and beneath it. From the lowest, 200 more were tried on another learned potential. The lowest structures at a neighbouring coverage (after a further search) and with other added elements were also tried here, first on a learned potential. The surface's own atoms could move, but none was added or lost beyond the exchange, which fixes only the net composition. A structure didn't count if a molecule had come off, if two like added atoms had bonded, if one lay among the held atoms, or if it stood over 6 Å above the starting top. DFT calculated 23 of them and relaxed 18, with PET-MAD-S choosing the optimiser's steps. The lowest in this cell needn't be the real surface's form, nor one that it can reach.", "known_errors": "This surface's values haven't been checked against measurements. On elemental metals, r²SCAN+rVV10 overbound 14 measured adatoms by a mean 12% of their bonds (0.41 eV), and RPBE erred by 5%. Against nine measured enthalpies of reactions among main-group gases, the bare electronic energies were off by a mean 2% (0.16 eV) in r²SCAN+rVV10, 8% in RPBE, 5% in rev-vdW-DF2 and 2% in HSE06. Against four of tungsten's fluorides, which also lack spin–orbit coupling, r²SCAN+rVV10 overbound by a mean 7% (0.9 eV). Removal energies haven't been checked against measurements, and aren't etch rates. They can jump by several eV between coverages, with how well the hole heals. Of about 1,600 whose remaining atoms another calculation also reached, a fifth were over 10% lower with the rest in its lowest known form. RPBE's removal energies can be far below the others'. In one test each on Si, TiN and HfO₂, relaxing the slabs in RPBE at its own volume raised them by 1, 5 and 19% (up to 0.65 eV), which closed under a fifth of that difference. A second search, twice as hard and from another seed, ended over 0.05 eV a cell above or below the first in 3 of 78 plain overlayers, and in 33 of 76 rebuilt layers. Those 33 differed by a median 3% of the mean reaction energy (0.04 eV), and four by over 10%. On the same structures and one k-point, VASP differed from our DFT code by a mean 0.7% in both 173 reaction energies (0.01 eV) and 100 removal energies (0.03 eV). Lower structures can still have been missed. A rebuilt layer's shift of levels depends on the structure that its search ended in, which all the methods share. In 76 such layers a second search moved it by a mean 22% (0.24 eV) in r²SCAN+rVV10, and by up to 2 eV, with a change of sign. It moved 78 plain overlayers' shifts by a mean 4%, and seven of those by 0.05 to 0.5 eV.", "lowest_structure_in_r²SCAN+rVV10": "Back bonds broken in the cell, besides those of the atoms that were exchanged: 3. Added atoms that lie beneath a neighbour: 6. New bonds among the surface's own atoms: 3 In–O.", "reaction_energies_eV (negative is downhill)": [{"reaction": "O(surface) + 2 HF(g) → 2 F(surface) + H₂O(g)", "mean_from_the_starting_surface": {"r²SCAN+rVV10": -1.71, "RPBE": -1.03, "rev-vdW-DF2": -1.34, "HSE06": -1.37}, "methods_on_its_sign": "they agree", "mean_from_9_to_12_in_the_cell": {"r²SCAN+rVV10": -1.53, "RPBE": -0.74, "rev-vdW-DF2": -1.14, "HSE06": -1.1}}, {"reaction": "O(surface) + F₂(g) → 2 F(surface) + 1/2 O₂(g)", "mean_from_the_starting_surface": {"r²SCAN+rVV10": -4.85, "RPBE": -4.06, "rev-vdW-DF2": -4.34, "HSE06": -4.57}, "methods_on_its_sign": "they agree"}], "taking_off_an_atom": {"about": "The energy to take one atom of the surface into the gas, alone or with ligands from within 5 Å. PET-MAD-S ranked up to 12 unlike atoms that have enough within that reach, mostly with only their own and the nearest others, and DFT relaxed what the easiest of those left behind. That had no further search, so each value is an upper bound on its reaction's energy in this cell. A lone atom was taken from a modified site. Bonds and moves are net changes, since a like atom can drop into the hole. Only these products were tried.", "from_this_surface": [{"leaves_as": "InF₃(g)", "its_unpaired_electrons_in_r²SCAN+rVV10": 0, "energy_eV": {"r²SCAN+rVV10": 5.81, "RPBE": 3.05, "rev-vdW-DF2": 4.73, "HSE06": 4.45}, "methods_on_the_sign": "they agree", "bonds_cut": {"In–O": 2, "In–F": 4}, "net_bonds_gained_by_the_rest": {"In–F": 1}, "its_ligands": "It had 3 of its 3 ligands already.", "atoms_tried": 12, "largest_move_of_the_rest_Å": 0.53}]}, "the_modified_layer": {"about": "All in r²SCAN+rVV10, as means over each group. For the surface's own atoms, two numbers are the values before and after the modification. Bonds are judged by distance. A back bond joins two of the starting surface's atoms, other than H and terminal groups, and counts as broken once it's 25% longer or another atom has gone into it. ICOHP (more negative for a stronger covalent bond, and not a bond energy) and the bond order ICOBI come from our DFT code's own, still provisional projection, and compare only between bonds of the same elements. Bader's charges are left out where their basins are in doubt. Löwdin's depend on the projection, and show only trends.", "added_atoms": [{"atoms": "12 F, bonded to 2 In", "height_over_those_Å": 1.09, "Bader_charge_e": -0.76, "Löwdin_charge_e": -0.5, "F–In": {"length_Å": 2.153, "range_Å": [2.05, 2.39], "ICOHP_eV": -3.38, "ICOBI": 0.33}}, {"atoms": "6 F, bonded to 3 In", "height_over_those_Å": 0.86, "Bader_charge_e": -0.78, "Löwdin_charge_e": -0.48, "F–In": {"length_Å": 2.292, "range_Å": [2.09, 2.57], "ICOHP_eV": -2.42, "ICOBI": 0.24}}, {"atoms": "3 F, bonded to 2 In, with at least one of those over 0.6 Å above it", "height_over_those_Å": -0.27, "Bader_charge_e": -0.79, "Löwdin_charge_e": -0.5, "F–In": {"length_Å": 2.202, "range_Å": [2.14, 2.26], "ICOHP_eV": -2.88, "ICOBI": 0.27}}, {"atoms": "3 F, bonded to 3 In, with at least one of those over 0.6 Å above it", "height_over_those_Å": -0.19, "Bader_charge_e": -0.79, "Löwdin_charge_e": -0.49, "F–In": {"length_Å": 2.253, "range_Å": [2.15, 2.39], "ICOHP_eV": -2.41, "ICOBI": 0.22}}], "lowest_and_highest_added_atom_over_the_starting_top_Å": [-3.39, 0.6], "mean_distance_to_the_nearest_like_added_atom_Å": {"F": 2.79}, "the_surface's_atoms": [{"atoms": "5 In, bonded to 1 F of the added atoms", "rise_Å": 0.01, "Bader_charge_e": [1.93, 1.98], "change_of_Löwdin_charge_e": 0.05, "back_bonds_an_atom": {"before": 5.8, "kept": 4.6, "lost_in_the_exchange": 1.2, "new": {"O": 0.2}}, "kept_back_bonds": {"to": "O", "length_Å": [2.205, 2.174], "ICOHP_eV": [-3.37, -3.63], "ICOBI": [0.403, 0.429]}}, {"atoms": "5 In, bonded to 2 F of the added atoms", "rise_Å": 0.12, "Bader_charge_e": [1.91, 2.02], "change_of_Löwdin_charge_e": 0.09, "back_bonds_an_atom": {"before": 5.4, "kept": 4.0, "lost_in_the_exchange": 1.4, "new": {"O": 0.2}}, "kept_back_bonds": {"to": "O", "length_Å": [2.199, 2.188], "ICOHP_eV": [-3.43, -3.52], "ICOBI": [0.42, 0.42]}}, {"atoms": "9 In, bonded to 3 F of the added atoms", "rise_Å": 0.06, "Bader_charge_e": [1.91, 2.06], "change_of_Löwdin_charge_e": 0.13, "back_bonds_an_atom": {"before": 5.3, "kept": 3.2, "broken": 0.1, "lost_in_the_exchange": 2.0, "new": {"O": 0.1}}, "kept_back_bonds": {"to": "O", "length_Å": [2.196, 2.168], "ICOHP_eV": [-3.42, -3.61], "ICOBI": [0.425, 0.431]}}, {"atoms": "1 In, bonded to 4 F of the added atoms", "rise_Å": 0.37, "Bader_charge_e": [1.89, 2.11], "change_of_Löwdin_charge_e": 0.21, "back_bonds_an_atom": {"before": 5.0, "kept": 2.0, "broken": 1.0, "lost_in_the_exchange": 2.0}, "kept_back_bonds": {"to": "O", "length_Å": [2.161, 2.143], "ICOHP_eV": [-3.7, -3.79], "ICOBI": [0.444, 0.45]}}, {"atoms": "1 In, bonded to 5 F of the added atoms", "rise_Å": 0.42, "Bader_charge_e": [1.89, 2.14], "change_of_Löwdin_charge_e": 0.21, "back_bonds_an_atom": {"before": 5.0, "kept": 2.0, "broken": 1.0, "lost_in_the_exchange": 2.0}, "kept_back_bonds": {"to": "O", "length_Å": [2.161, 2.227], "ICOHP_eV": [-3.7, -3.16], "ICOBI": [0.444, 0.37]}}, {"atoms": "1 In, bonded to 6 F of the added atoms", "rise_Å": 0.32, "Bader_charge_e": [1.94, 2.17], "change_of_Löwdin_charge_e": 0.23, "back_bonds_an_atom": {"before": 6.0, "kept": 1.0, "lost_in_the_exchange": 5.0}, "kept_back_bonds": {"to": "O", "length_Å": [2.154, 2.105], "ICOHP_eV": [-3.98, -4.44], "ICOBI": [0.494, 0.561]}}], "broken_back_bonds_in_the_cell": 3}, "levels_eV": {"about": "The edges are the highest filled and lowest empty levels on the mesh, from the vacuum over the top face. The whole slab's are often states of its untreated back, so the upper half's take only levels with a third or more of their weight above about the starting slab's middle, and can jump by 1 eV or more as a level crosses that share. They are a thin slab's, which may be surface states, and aren't the bulk's ionisation energy or electron affinity.", "edges": {"r²SCAN+rVV10": {"before": {"whole_slab": [-6.5, -5.09], "upper_half": [-6.5, -5.09]}, "after": {"whole_slab": [-7.34, -5.83], "upper_half": [-7.88, -5.83]}}, "HSE06": {"before": {"whole_slab": [-7.18, -4.8], "upper_half": [-7.18, -4.8]}, "after": {"whole_slab": [-8.11, -5.59], "upper_half": [-8.62, -5.59]}}}, "rise_of_the_vacuum_level_over_the_held_atoms'_potential": {"r²SCAN+rVV10": 0.81, "RPBE": 0.85, "rev-vdW-DF2": 0.83, "HSE06": 0.89}}, "other_structures": {"others_that_r²SCAN+rVV10_relaxed_to_within_0.01_to_0.2_eV_a_cell": 7, "some_with_other_sites_or_bonds (which needn't be the next lowest)": [{"r²SCAN+rVV10_energy_above_this_one_eV_a_cell": 0.02, "added_atoms": "12 F bonded to 2 In; 7 F bonded to 3 In; 3 F bonded to 2 In, with at least one of those over 0.6 Å above it; 2 F bonded to 3 In, with at least one of those over 0.6 Å above it. Broken bonds of the surface's own: 1. New ones: 1."}]}, "structure": {"about": "Relaxed in r²SCAN+rVV10, in Cartesian Å, and without its 31 deepest atoms.", "cell": [[14.324, 0.0, 0.0], [-7.162, 12.405, 0.0], [0.0, 0.0, 27.0]], "added": ["F 3.48 3.02 10.55", "F 10.08 1.63 10.50", "F 7.68 7.84 10.46", "F -0.17 2.94 10.41", "F 2.04 10.98 10.35", "F -3.63 7.83 10.30", "F 1.82 5.37 10.25", "F 6.23 10.27 10.20", "F 12.44 0.26 10.14", "F 3.19 8.32 10.13", "F -2.01 10.95 9.99", "F -1.48 5.37 9.95", "F 1.68 1.19 9.92", "F 0.02 8.29 9.84", "F 5.77 4.85 9.83", "F 8.46 4.81 9.72", "F 7.05 2.39 9.61", "F -0.53 1.46 8.23", "F 7.48 9.15 7.90", "F 6.20 11.27 7.81", "F 11.29 1.16 7.79", "F -5.74 12.24 7.75", "F 2.42 2.25 7.62", "F 3.78 6.63 6.56"], "others": ["O -5.39 11.00 10.03", "In 7.24 12.12 9.49", "In -5.20 9.02 9.41", "In 1.73 3.31 9.40", "In 3.33 12.30 9.35", "In 3.49 6.35 9.18", "In 9.11 2.86 9.07", "O 4.90 0.94 9.07", "O 10.89 3.96 9.07", "In 5.00 3.03 9.07", "In 7.16 6.35 9.06", "In -3.49 6.06 8.93", "In -3.86 12.01 8.92", "O 5.30 7.31 8.90", "In 1.79 9.32 8.87", "In -1.53 3.25 8.82", "In 6.77 0.10 8.78", "In -0.04 6.30 8.75", "In -1.69 9.34 8.70", "In 5.32 9.33 8.62", "O 8.76 0.76 8.39", "O 0.11 10.49 8.37", "O 9.10 7.13 8.34", "O 3.48 4.46 8.34", "O -1.90 7.33 8.29", "O 3.57 10.50 8.26", "O 1.79 7.16 8.25", "O 0.29 4.23 8.17", "O -3.70 9.95 8.16", "O 8.81 3.22 7.02", "O 5.52 3.07 7.02", "O 7.03 5.98 6.98", "O 10.85 5.81 6.68", "O 6.76 0.10 6.63", "O -1.86 3.36 6.60", "O -3.34 12.31 6.59", "O 1.84 9.15 6.56", "O -0.26 6.26 6.48", "O -1.59 9.45 6.48", "O 5.17 9.06 6.45", "In 3.75 4.19 6.24", "In 8.69 1.17 6.20", "In 8.97 6.91 6.20", "In 0.22 10.50 6.11", "In -2.05 7.35 6.10", "In 1.66 7.06 6.10", "In 0.06 4.15 6.00", "In -3.58 10.27 5.99", "In 3.52 10.38 5.99", "In 7.12 4.10 5.95", "In 12.54 1.34 5.94", "In 2.03 0.84 5.91", "In 6.87 10.21 5.84", "In 10.53 3.96 5.78", "In 5.28 1.26 5.75", "In 5.68 7.11 5.72", "O 0.30 1.95 5.51", "O 5.26 11.72 5.48", "O -5.63 11.09 5.46", "O 1.98 4.93 5.42", "O 1.97 11.69 5.39", "O -3.94 8.25 5.37", "O 10.50 1.85 5.23", "O 7.51 8.17 5.22", "O 3.48 2.36 5.19", "O 5.36 5.06 4.99", "O 8.77 5.12 4.95", "O 7.20 2.21 4.95", "O -1.63 7.36 4.07", "O 0.03 10.13 4.07", "O 1.60 7.31 4.07", "O -3.33 10.58 3.85", "O 3.67 9.99 3.85", "O -0.35 4.23 3.85", "O 11.08 4.04 3.60", "O 5.28 7.58 3.59", "O 5.12 0.78 3.59"]}, "run_times": ["r²SCAN+rVV10 relaxation of the starting surface in our DFT code, with other functionals' single points (120 atoms): 1,735 s on 16 vCPUs (Intel Xeon).", "r²SCAN+rVV10 relaxations of a gas in our DFT code, with other functionals' single points, 5 runs (2 to 4 atoms): 143 to 1,851 s each on 8 vCPUs (AMD EPYC, Intel Xeon).", "relaxations with the treatment undone, on the learned potential PET-MAD-S (1.6): 149 s on 16 vCPUs (Intel Xeon Platinum 8488C).", "HSE06 single points in our DFT code, from r²SCAN+rVV10's states (120 atoms): 53 s on one H200.", "basin hopping on the learned potentials PET-MAD-XS and PET-MAD-S (1.6), 3 runs (132 atoms): 3,499 to 6,861 s each on 16 vCPUs (AMD EPYC, Intel Xeon).", "random changes to structures, with no calculation: 7 s on 4 vCPUs (Intel Xeon).", "relaxations with a learned potential, and not DFT, 4 runs (132 atoms): 1 to 28 s each on one shared H100.", "r²SCAN+rVV10 relaxations of a coverage's candidates in our DFT code, with other functionals' single points, 2 runs (132 atoms): 838 to 4,982 s each on 16 vCPUs (AMD EPYC, Intel Xeon).", "r²SCAN+rVV10 relaxations of the surfaces that products leave behind, in our DFT code, with other functionals' single points (128 atoms): 1,014 s on 16 vCPUs (AMD EPYC).", "HSE06 single points in our DFT code, from r²SCAN+rVV10's states (132 atoms): 4,113 s on 32 vCPUs (Intel Xeon)."]}